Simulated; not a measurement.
{"material": "amorphous Ti₀.₉Zr₀.₁O₂ on GaN", "family": "amorphous insulators on GaN and silicon carbide", "design": {"channel": "GaN", "host": "Ti", "guest": "Zr", "share": 0.1, "nitrogen": 0}, "what": "one periodic stack of amorphous Ti₀.₉Zr₀.₁O₂ and GaN(0001), with two interfaces", "formula": "Ga120Ti33Zr4H18N120O83", "method": "Quenched from the melt with the learned potential PET-MAD, and partly relaxed in r²SCAN with the channel's inner planes held. The barriers use this stack's line-up, HSE06 edges for the channel, and dielectric-dependent PBE0 edges for the vibrating glass. The channel is two mirrored halves, whose backs are capped with hydrogen and face each other across a gap.", "check_against_measurements": {"summary": "Barriers for holes were compared with 18 photoemission values from three groups, mostly of simple oxides on GaN. A change of insulator within one group's values was 0.63 eV off, against 1.03 eV for predicting no change, but among the metal oxides alone it was hardly better than predicting no change. Barriers for electrons failed the same check (1.6 eV off, no better than no change), and oxynitrides, the interface's own dipole and the other properties are unchecked.", "properties": {"barrier for holes": {"bar": "missed, with an error in a change of 0.63 eV, where 0.5 was allowed and predicting no change gives 1.03", "least_change_taken_as_resolved": "0.65 eV"}}, "failed": {"barrier for electrons": "an error in a change of 1.63 eV, against a bar of 0.50 and 1.60 for predicting no change"}}, "known_limit": "Against 12 measured cases on GaN and SiC, ten of this method's conduction edges were within about 0.8 eV, as often high as low. MgO's was about 3 eV too low, and that of an oxide of Al and Ti 1.5 eV too high. So a change in the barrier for electrons between insulators was no better than predicting none.", "caveats": ["By our own rule, a cell is partly crystallised if its cations' strongest Bragg peak is over half a perfect crystal's. Glassy ones have 0.15 to 0.4 of it, and some lie between.", "The hybrid's gaps of these glasses can miss those of real films by about 2 eV either way. Silica's is 9.9 eV against a measured 8.9 (Afanas'ev and Stesmans, 2000), and MgO's barriers on GaN are 2.3 eV for holes and 0.1 for electrons, against a measured 1.2 and 2.8 (Supardan and colleagues, 2019)."], "against_photoemission": "This very pair wasn't compared. In the check's TiO₂ on GaN, the insulator's conduction edge over the channel's valence edge is 0.53 eV above one group's measured value, and the barrier for holes is 0.34 eV above one group's measured value. This design may miss by another amount.", "quench_ps": 14.1, "partly_crystallised": false, "strongest_bragg_peak_of_the_cations": 0.289, "barriers_ev": {"electrons": 0.874, "holes": 0.807}, "r2scan_gap_at_one_k_point_ev": 2.394, "largest_force_left_ev_angstrom": 0.116, "structure_from_learned_potential": {"lattice_angstrom": [[9.567, 5.524, 0.0], [-9.567, 5.524, 0.0], [0.0, 0.0, 45.97]], "sites_fractional": [["Ga", 0.9986, 0.5098, 0.611], ["Ga", 0.1701, 0.841, 0.608], ["Ga", 0.9949, 0.0043, 0.613], ["Ga", 0.1664, 0.3344, 0.6111], ["Ga", 0.3246, 0.6641, 0.612], ["Ga", 0.329, 0.1662, 0.6069], ["Ga", 0.4982, 0.4954, 0.6116], ["Ga", 0.6601, 0.8308, 0.6091], ["Ga", 0.5008, 0.0105, 0.6097], ["Ga", 0.667, 0.3366, 0.6097], ["Ga", 0.8338, 0.6715, 0.6073], ["Ga", 0.8295, 0.169, 0.6121], ["N", 0.165, 0.6704, 0.5955], ["N", 0.3348, 0.0036, 0.5939], ["N", 0.1585, 0.1668, 0.596], ["N", 0.3335, 0.502, 0.5974], ["N", 0.4928, 0.8349, 0.5984], ["N", 0.4997, 0.3324, 0.5955], ["N", 0.6608, 0.6633, 0.5957], ["N", 0.8283, 0.002, 0.5971], ["N", 0.67, 0.1717, 0.5955], ["N", 0.8327, 0.5038, 0.5953], ["N", 0.0024, 0.8427, 0.5965], ["N", 0.999, 0.3387, 0.599], ["Ga", 0.1666, 0.6667, 0.5537], ["Ga", 0.334, 0.0004, 0.5526], ["Ga", 0.1644, 0.1662, 0.5538], ["Ga", 0.3337, 0.5003, 0.5546], ["Ga", 0.4983, 0.8333, 0.5546], ["Ga", 0.5007, 0.3337, 0.5535], ["Ga", 0.6651, 0.6654, 0.5536], ["Ga", 0.8333, 0.0008, 0.5544], ["Ga", 0.6676, 0.1674, 0.5537], ["Ga", 0.8335, 0.5, 0.5534], ["Ga", 0.0009, 0.8357, 0.5538], ["Ga", 0.9997, 0.334, 0.555], ["N", 0.0, 0.5, 0.5399], ["N", 0.1667, 0.8333, 0.5399], ["N", 0.0, 0.0, 0.5399], ["N", 0.1667, 0.3333, 0.5399], ["N", 0.3333, 0.6667, 0.5399], ["N", 0.3333, 0.1667, 0.5399], ["N", 0.5, 0.5, 0.5399], ["N", 0.6667, 0.8333, 0.5399], ["N", 0.5, 0.0, 0.5399], ["N", 0.6667, 0.3333, 0.5399], ["N", 0.8333, 0.6667, 0.5399], ["N", 0.8333, 0.1667, 0.5399], ["Ga", 0.0, 0.5, 0.4974], ["Ga", 0.1667, 0.8333, 0.4974], ["Ga", 0.0, 0.0, 0.4974], ["Ga", 0.1667, 0.3333, 0.4974], ["Ga", 0.3333, 0.6667, 0.4974], ["Ga", 0.3333, 0.1667, 0.4974], ["Ga", 0.5, 0.5, 0.4974], ["Ga", 0.6667, 0.8333, 0.4974], ["Ga", 0.5, 0.0, 0.4974], ["Ga", 0.6667, 0.3333, 0.4974], ["Ga", 0.8333, 0.6667, 0.4974], ["Ga", 0.8333, 0.1667, 0.4974], ["N", 0.1667, 0.6667, 0.4834], ["N", 0.3333, 1.0, 0.4834], ["N", 0.1667, 0.1667, 0.4834], ["N", 0.3333, 0.5, 0.4834], ["N", 0.5, 0.8333, 0.4834], ["N", 0.5, 0.3333, 0.4834], ["N", 0.6667, 0.6667, 0.4834], ["N", 0.8333, 1.0, 0.4834], ["N", 0.6667, 0.1667, 0.4834], ["N", 0.8333, 0.5, 0.4834], ["N", 0.0, 0.8333, 0.4834], ["N", 1.0, 0.3333, 0.4834], ["Ga", 0.1667, 0.6667, 0.4409], ["Ga", 0.3333, 1.0, 0.4409], ["Ga", 0.1667, 0.1667, 0.4409], ["Ga", 0.3333, 0.5, 0.4409], ["Ga", 0.5, 0.8333, 0.4409], ["Ga", 0.5, 0.3333, 0.4409], ["Ga", 0.6667, 0.6667, 0.4409], ["Ga", 0.8333, 1.0, 0.4409], ["Ga", 0.6667, 0.1667, 0.4409], ["Ga", 0.8333, 0.5, 0.4409], ["Ga", 0.0, 0.8333, 0.4409], ["Ga", 1.0, 0.3333, 0.4409], ["N", 0.0, 0.5, 0.4269], ["N", 0.1667, 0.8333, 0.4269], ["N", 0.0, 0.0, 0.4269], ["N", 0.1667, 0.3333, 0.4269], ["N", 0.3333, 0.6667, 0.4269], ["N", 0.3333, 0.1667, 0.4269], ["N", 0.5, 0.5, 0.4269], ["N", 0.6667, 0.8333, 0.4269], ["N", 0.5, 0.0, 0.4269], ["N", 0.6667, 0.3333, 0.4269], ["N", 0.8333, 0.6667, 0.4269], ["N", 0.8333, 0.1667, 0.4269], ["Ga", 0.0, 0.5, 0.3844], ["Ga", 0.1667, 0.8333, 0.3844], ["Ga", 0.0, 0.0, 0.3844], ["Ga", 0.1667, 0.3333, 0.3844], ["Ga", 0.3333, 0.6667, 0.3844], ["Ga", 0.3333, 0.1667, 0.3844], ["Ga", 0.5, 0.5, 0.3844], ["Ga", 0.6667, 0.8333, 0.3844], ["Ga", 0.5, 0.0, 0.3844], ["Ga", 0.6667, 0.3333, 0.3844], ["Ga", 0.8333, 0.6667, 0.3844], ["Ga", 0.8333, 0.1667, 0.3844], ["N", 0.1667, 0.6667, 0.3704], ["N", 0.3333, 1.0, 0.3704], ["N", 0.1667, 0.1667, 0.3704], ["N", 0.3333, 0.5, 0.3704], ["N", 0.5, 0.8333, 0.3704], ["N", 0.5, 0.3333, 0.3704], ["N", 0.6667, 0.6667, 0.3704], ["N", 0.8333, 1.0, 0.3704], ["N", 0.6667, 0.1667, 0.3704], ["N", 0.8333, 0.5, 0.3704], ["N", 0.0, 0.8333, 0.3704], ["N", 1.0, 0.3333, 0.3704], ["H", 0.3333, 1.0, 0.3482], ["H", 0.1667, 0.1667, 0.3482], ["H", 0.3333, 0.5, 0.3482], ["H", 0.5, 0.8333, 0.3482], ["H", 0.6667, 0.6667, 0.3482], ["H", 0.6667, 0.1667, 0.3482], ["H", 0.8333, 0.5, 0.3482], ["H", 0.0, 0.8333, 0.3482], ["H", 1.0, 0.3333, 0.3482], ["Ga", 0.9989, 0.5024, 0.004], ["Ga", 0.1639, 0.834, 0.0015], ["Ga", 0.0019, 0.0008, 0.9973], ["Ga", 0.1672, 0.3354, 0.0013], ["Ga", 0.3337, 0.6712, 0.9984], ["Ga", 0.334, 0.1703, 0.0002], ["Ga", 0.5029, 0.5021, 0.9999], ["Ga", 0.6677, 0.8356, 0.0009], ["Ga", 0.5043, 0.0017, 0.9979], ["Ga", 0.6664, 0.3332, 0.0006], ["Ga", 0.8334, 0.6679, 0.003], ["Ga", 0.8334, 0.1717, 0.0006], ["N", 0.1684, 0.6694, 0.0145], ["N", 0.3356, 0.0021, 0.0123], ["N", 0.1658, 0.1671, 0.0137], ["N", 0.3356, 0.5042, 0.0126], ["N", 0.5001, 0.8348, 0.0134], ["N", 0.5009, 0.3352, 0.0143], ["N", 0.6658, 0.6678, 0.0151], ["N", 0.8366, 0.0043, 0.0126], ["N", 0.6658, 0.1678, 0.0146], ["N", 0.8302, 0.4996, 0.0156], ["N", 0.9982, 0.8369, 0.0148], ["N", 0.0017, 0.3355, 0.0153], ["Ga", 0.1678, 0.6674, 0.0568], ["Ga", 0.3347, 0.0008, 0.0557], ["Ga", 0.1661, 0.166, 0.0562], ["Ga", 0.3341, 0.5011, 0.0559], ["Ga", 0.4999, 0.8337, 0.056], ["Ga", 0.5004, 0.3338, 0.0565], ["Ga", 0.6661, 0.6666, 0.057], ["Ga", 0.8346, 0.0007, 0.0558], ["Ga", 0.6663, 0.1666, 0.0565], ["Ga", 0.8322, 0.4994, 0.0575], ["Ga", 0.9999, 0.8346, 0.0568], ["Ga", 0.0, 0.3329, 0.0572], ["N", 0.0, 0.5, 0.0704], ["N", 0.1667, 0.8333, 0.0704], ["N", 0.0, 0.0, 0.0704], ["N", 0.1667, 0.3333, 0.0704], ["N", 0.3333, 0.6667, 0.0704], ["N", 0.3333, 0.1667, 0.0704], ["N", 0.5, 0.5, 0.0704], ["N", 0.6667, 0.8333, 0.0704], ["N", 0.5, 0.0, 0.0704], ["N", 0.6667, 0.3333, 0.0704], ["N", 0.8333, 0.6667, 0.0704], ["N", 0.8333, 0.1667, 0.0704], ["Ga", 0.0, 0.5, 0.113], ["Ga", 0.1667, 0.8333, 0.113], ["Ga", 0.0, 0.0, 0.113], ["Ga", 0.1667, 0.3333, 0.113], ["Ga", 0.3333, 0.6667, 0.113], ["Ga", 0.3333, 0.1667, 0.113], ["Ga", 0.5, 0.5, 0.113], ["Ga", 0.6667, 0.8333, 0.113], ["Ga", 0.5, 0.0, 0.113], ["Ga", 0.6667, 0.3333, 0.113], ["Ga", 0.8333, 0.6667, 0.113], ["Ga", 0.8333, 0.1667, 0.113], ["N", 0.1667, 0.6667, 0.1269], ["N", 0.3333, 1.0, 0.1269], ["N", 0.1667, 0.1667, 0.1269], ["N", 0.3333, 0.5, 0.1269], ["N", 0.5, 0.8333, 0.1269], ["N", 0.5, 0.3333, 0.1269], ["N", 0.6667, 0.6667, 0.1269], ["N", 0.8333, 1.0, 0.1269], ["N", 0.6667, 0.1667, 0.1269], ["N", 0.8333, 0.5, 0.1269], ["N", 0.0, 0.8333, 0.1269], ["N", 1.0, 0.3333, 0.1269], ["Ga", 0.1667, 0.6667, 0.1695], ["Ga", 0.3333, 1.0, 0.1695], ["Ga", 0.1667, 0.1667, 0.1695], ["Ga", 0.3333, 0.5, 0.1695], ["Ga", 0.5, 0.8333, 0.1695], ["Ga", 0.5, 0.3333, 0.1695], ["Ga", 0.6667, 0.6667, 0.1695], ["Ga", 0.8333, 1.0, 0.1695], ["Ga", 0.6667, 0.1667, 0.1695], ["Ga", 0.8333, 0.5, 0.1695], ["Ga", 0.0, 0.8333, 0.1695], ["Ga", 1.0, 0.3333, 0.1695], ["N", 0.0, 0.5, 0.1834], ["N", 0.1667, 0.8333, 0.1834], ["N", 0.0, 0.0, 0.1834], ["N", 0.1667, 0.3333, 0.1834], ["N", 0.3333, 0.6667, 0.1834], ["N", 0.3333, 0.1667, 0.1834], ["N", 0.5, 0.5, 0.1834], ["N", 0.6667, 0.8333, 0.1834], ["N", 0.5, 0.0, 0.1834], ["N", 0.6667, 0.3333, 0.1834], ["N", 0.8333, 0.6667, 0.1834], ["N", 0.8333, 0.1667, 0.1834], ["Ga", 0.0, 0.5, 0.226], ["Ga", 0.1667, 0.8333, 0.226], ["Ga", 0.0, 0.0, 0.226], ["Ga", 0.1667, 0.3333, 0.226], ["Ga", 0.3333, 0.6667, 0.226], ["Ga", 0.3333, 0.1667, 0.226], ["Ga", 0.5, 0.5, 0.226], ["Ga", 0.6667, 0.8333, 0.226], ["Ga", 0.5, 0.0, 0.226], ["Ga", 0.6667, 0.3333, 0.226], ["Ga", 0.8333, 0.6667, 0.226], ["Ga", 0.8333, 0.1667, 0.226], ["N", 0.1667, 0.6667, 0.2399], ["N", 0.3333, 1.0, 0.2399], ["N", 0.1667, 0.1667, 0.2399], ["N", 0.3333, 0.5, 0.2399], ["N", 0.5, 0.8333, 0.2399], ["N", 0.5, 0.3333, 0.2399], ["N", 0.6667, 0.6667, 0.2399], ["N", 0.8333, 1.0, 0.2399], ["N", 0.6667, 0.1667, 0.2399], ["N", 0.8333, 0.5, 0.2399], ["N", 0.0, 0.8333, 0.2399], ["N", 1.0, 0.3333, 0.2399], ["H", 0.3333, 1.0, 0.2621], ["H", 0.1667, 0.1667, 0.2621], ["H", 0.3333, 0.5, 0.2621], ["H", 0.5, 0.8333, 0.2621], ["H", 0.6667, 0.6667, 0.2621], ["H", 0.6667, 0.1667, 0.2621], ["H", 0.8333, 0.5, 0.2621], ["H", 0.0, 0.8333, 0.2621], ["H", 1.0, 0.3333, 0.2621], ["O", 0.8768, 0.0377, 0.8488], ["O", 0.9763, 0.6414, 0.9169], ["O", 0.8017, 0.4043, 0.6978], ["Ti", 0.6927, 0.6356, 0.7324], ["Ti", 0.8921, 0.5833, 0.7804], ["Ti", 0.0106, 0.3599, 0.9412], ["O", 0.0273, 0.5713, 0.7493], ["O", 0.3457, 0.1636, 0.8668], ["Ti", 0.581, 0.3489, 0.7694], ["O", 0.0051, 0.569, 0.6498], ["O", 0.488, 0.1687, 0.7554], ["O", 0.6645, 0.3363, 0.9592], ["Ti", 0.8745, 0.0261, 0.8073], ["Ti", 0.9963, 0.3676, 0.8177], ["O", 0.8498, 0.3691, 0.9159], ["O", 0.305, 0.794, 0.8136], ["O", 0.0227, 0.3507, 0.6937], ["Ti", 0.6523, 0.6513, 0.8126], ["O", 0.4072, 0.9656, 0.8672], ["O", 0.973, 0.491, 0.9641], ["O", 0.1039, 0.1776, 0.8835], ["O", 0.5023, 0.1797, 0.9156], ["O", 0.1742, 0.0177, 0.912], ["O", 0.9312, 0.4766, 0.8098], ["Ti", 0.9064, 0.156, 0.8781], ["O", 0.2189, 0.6252, 0.7034], ["O", 0.5456, 0.0181, 0.9592], ["Ti", 0.3356, 0.7897, 0.8555], ["Ti", 0.1735, 0.7211, 0.6725], ["Ti", 0.7969, 0.8208, 0.6684], ["O", 0.7565, 0.8313, 0.8052], ["O", 0.8129, 0.1705, 0.6532], ["O", 0.3047, 0.8954, 0.6982], ["Zr", 0.6741, 0.1579, 0.9319], ["O", 0.5308, 0.5074, 0.9593], ["O", 0.8383, 0.2107, 0.9614], ["Ti", 0.0617, 0.8406, 0.9297], ["Ti", 0.9265, 0.1383, 0.6865], ["Ti", 0.3651, 0.0506, 0.6719], ["O", 0.6381, 0.7631, 0.7393], ["O", 0.3413, 0.2139, 0.9608], ["O", 0.1453, 0.3319, 0.9607], ["Ti", 0.2713, 0.2783, 0.8665], ["O", 0.2938, 0.1413, 0.6458], ["Ti", 0.6836, 0.6819, 0.9413], ["O", 0.2364, 0.244, 0.7613], ["O", 0.3549, 0.1821, 0.6956], ["O", 0.2619, 0.8802, 0.7539], ["O", 0.8216, 0.6479, 0.9625], ["O", 0.7886, 0.9408, 0.6974], ["O", 0.4747, 0.4353, 0.6499], ["O", 0.0297, 0.0073, 0.9571], ["O", 0.1771, 0.3219, 0.6517], ["Zr", 0.8976, 0.3612, 0.733], ["O", 0.6483, 0.6456, 0.8541], ["O", 0.0405, 0.1335, 0.7135], ["O", 0.7388, 0.0933, 0.8965], ["Ti", 0.3358, 0.3057, 0.6714], ["O", 0.1242, 0.8209, 0.9629], ["O", 0.7183, 0.5402, 0.7974], ["O", 0.314, 0.425, 0.698], ["O", 0.8479, 0.6962, 0.6468], ["O", 0.682, 0.4971, 0.9156], ["Zr", 0.9829, 0.5175, 0.8811], ["O", 0.7686, 0.3806, 0.7617], ["Ti", 0.8362, 0.5038, 0.9409], ["Zr", 0.147, 0.1752, 0.9305], ["Ti", 0.4866, 0.6451, 0.8736], ["Ti", 0.6981, 0.2263, 0.6743], ["O", 0.0186, 0.6935, 0.6942], ["O", 0.4608, 0.3142, 0.7993], ["O", 0.7508, 0.6562, 0.6942], ["O", 0.2198, 0.2707, 0.8293], ["O", 0.223, 0.8688, 0.6472], ["Ti", 0.2055, 0.696, 0.7388], ["Ti", 0.0522, 0.1705, 0.7538], ["O", 0.1538, 0.665, 0.8631], ["O", 0.2654, 0.6254, 0.651], ["O", 0.7932, 0.1608, 0.7111], ["O", 0.5961, 0.6678, 0.9064], ["O", 0.963, 0.3357, 0.8599], ["Ti", 0.1993, 0.4658, 0.6803], ["O", 0.5646, 0.4564, 0.7423], ["O", 0.1278, 0.5145, 0.915], ["O", 0.5435, 0.1271, 0.6982], ["O", 0.8708, 0.1928, 0.8064], ["O", 0.8496, 0.5739, 0.8654], ["O", 0.6518, 0.794, 0.6483], ["O", 0.8396, 0.0283, 0.7609], ["O", 0.5179, 0.0824, 0.6472], ["Ti", 0.2125, 0.869, 0.7935], ["O", 0.8604, 0.7846, 0.9124], ["O", 0.3088, 0.6627, 0.7628], ["O", 0.2406, 0.8445, 0.9133], ["O", 0.8477, 0.6737, 0.7509], ["O", 0.0291, 0.7477, 0.796], ["Ti", 0.349, 0.0488, 0.8938], ["O", 0.4514, 0.7251, 0.84], ["Ti", 0.3449, 0.6368, 0.8012], ["Ti", 0.4389, 0.0248, 0.7316], ["Ti", 0.4852, 0.3355, 0.9364], ["O", 0.7096, 0.3644, 0.6491], ["O", 0.5466, 0.9562, 0.7415], ["Ti", 0.8622, 0.5709, 0.675], ["O", 0.9843, 0.2144, 0.9187], ["O", 0.3586, 0.4737, 0.8698], ["O", 0.35, 0.3185, 0.9125], ["O", 0.6788, 0.8121, 0.9616], ["O", 0.9466, 0.9956, 0.6532], ["O", 0.396, 0.7332, 0.8932], ["O", 0.0229, 0.3156, 0.7565], ["Ti", 0.2699, 0.6993, 0.923], ["Ti", 0.7577, 0.6384, 0.8865], ["O", 0.043, 0.0789, 0.7926], ["Ti", 0.7074, 0.9485, 0.7338], ["Ti", 0.2702, 0.2042, 0.7982], ["O", 0.1894, 0.4859, 0.8109], ["O", 0.4847, 0.5949, 0.7965], ["O", 0.3249, 0.6907, 0.9587], ["O", 0.2575, 0.0341, 0.8065]]}, "structure_after_r2scan": {"lattice_angstrom": [[9.567, 5.524, 0.0], [-9.567, 5.524, 0.0], [0.0, 0.0, 45.97]], "sites_fractional": [["Ga", 0.0002, 0.507, 0.6108], ["Ga", 0.1708, 0.8384, 0.6082], ["Ga", 0.9958, 0.0008, 0.6129], ["Ga", 0.1686, 0.3334, 0.6105], ["Ga", 0.3256, 0.6622, 0.6122], ["Ga", 0.3291, 0.1641, 0.6071], ["Ga", 0.5007, 0.4953, 0.6108], ["Ga", 0.662, 0.8288, 0.6094], ["Ga", 0.5018, 0.0089, 0.6093], ["Ga", 0.6686, 0.3347, 0.6103], ["Ga", 0.8351, 0.6685, 0.607], ["Ga", 0.8314, 0.1665, 0.612], ["N", 0.1663, 0.6686, 0.5955], ["N", 0.3354, 0.002, 0.5941], ["N", 0.1593, 0.1646, 0.596], ["N", 0.3355, 0.5014, 0.5971], ["N", 0.4948, 0.8334, 0.5986], ["N", 0.5007, 0.3301, 0.5956], ["N", 0.6637, 0.6628, 0.5954], ["N", 0.8296, 0.9996, 0.5972], ["N", 0.6719, 0.1705, 0.5956], ["N", 0.8339, 0.501, 0.5953], ["N", 0.0034, 0.8404, 0.5964], ["N", 0.0003, 0.3363, 0.5987], ["Ga", 0.1667, 0.6666, 0.5537], ["Ga", 0.3339, 0.0002, 0.5527], ["Ga", 0.1645, 0.1659, 0.5538], ["Ga", 0.334, 0.5005, 0.5544], ["Ga", 0.4985, 0.833, 0.5548], ["Ga", 0.5009, 0.3333, 0.5536], ["Ga", 0.6656, 0.6655, 0.5535], ["Ga", 0.8334, 0.0005, 0.5545], ["Ga", 0.6679, 0.1676, 0.5538], ["Ga", 0.8335, 0.4996, 0.5534], ["Ga", 0.0012, 0.8356, 0.5539], ["Ga", 0.9997, 0.3337, 0.5549], ["N", 0.0, 0.5, 0.5399], ["N", 0.1667, 0.8333, 0.5399], ["N", 0.0, 0.0, 0.5399], ["N", 0.1667, 0.3333, 0.5399], ["N", 0.3333, 0.6667, 0.5399], ["N", 0.3333, 0.1667, 0.5399], ["N", 0.5, 0.5, 0.5399], ["N", 0.6667, 0.8333, 0.5399], ["N", 0.5, 0.0, 0.5399], ["N", 0.6667, 0.3333, 0.5399], ["N", 0.8333, 0.6667, 0.5399], ["N", 0.8333, 0.1667, 0.5399], ["Ga", 0.0, 0.5, 0.4974], ["Ga", 0.1667, 0.8333, 0.4974], ["Ga", 0.0, 0.0, 0.4974], ["Ga", 0.1667, 0.3333, 0.4974], ["Ga", 0.3333, 0.6667, 0.4974], ["Ga", 0.3333, 0.1667, 0.4974], ["Ga", 0.5, 0.5, 0.4974], ["Ga", 0.6667, 0.8333, 0.4974], ["Ga", 0.5, 0.0, 0.4974], ["Ga", 0.6667, 0.3333, 0.4974], ["Ga", 0.8333, 0.6667, 0.4974], ["Ga", 0.8333, 0.1667, 0.4974], ["N", 0.1667, 0.6667, 0.4834], ["N", 0.3333, 1.0, 0.4834], ["N", 0.1667, 0.1667, 0.4834], ["N", 0.3333, 0.5, 0.4834], ["N", 0.5, 0.8333, 0.4834], ["N", 0.5, 0.3333, 0.4834], ["N", 0.6667, 0.6667, 0.4834], ["N", 0.8333, 1.0, 0.4834], ["N", 0.6667, 0.1667, 0.4834], ["N", 0.8333, 0.5, 0.4834], ["N", 0.0, 0.8333, 0.4834], ["N", 1.0, 0.3333, 0.4834], ["Ga", 0.1667, 0.6667, 0.4409], ["Ga", 0.3333, 1.0, 0.4409], ["Ga", 0.1667, 0.1667, 0.4409], ["Ga", 0.3333, 0.5, 0.4409], ["Ga", 0.5, 0.8333, 0.4409], ["Ga", 0.5, 0.3333, 0.4409], ["Ga", 0.6667, 0.6667, 0.4409], ["Ga", 0.8333, 1.0, 0.4409], ["Ga", 0.6667, 0.1667, 0.4409], ["Ga", 0.8333, 0.5, 0.4409], ["Ga", 0.0, 0.8333, 0.4409], ["Ga", 1.0, 0.3333, 0.4409], ["N", 0.0, 0.5, 0.4269], ["N", 0.1667, 0.8333, 0.4269], ["N", 0.0, 0.0, 0.4269], ["N", 0.1667, 0.3333, 0.4269], ["N", 0.3333, 0.6667, 0.4269], ["N", 0.3333, 0.1667, 0.4269], ["N", 0.5, 0.5, 0.4269], ["N", 0.6667, 0.8333, 0.4269], ["N", 0.5, 0.0, 0.4269], ["N", 0.6667, 0.3333, 0.4269], ["N", 0.8333, 0.6667, 0.4269], ["N", 0.8333, 0.1667, 0.4269], ["Ga", 0.0, 0.5, 0.3844], ["Ga", 0.1667, 0.8333, 0.3844], ["Ga", 0.0, 0.0, 0.3844], ["Ga", 0.1667, 0.3333, 0.3844], ["Ga", 0.3333, 0.6667, 0.3844], ["Ga", 0.3333, 0.1667, 0.3844], ["Ga", 0.5, 0.5, 0.3844], ["Ga", 0.6667, 0.8333, 0.3844], ["Ga", 0.5, 0.0, 0.3844], ["Ga", 0.6667, 0.3333, 0.3844], ["Ga", 0.8333, 0.6667, 0.3844], ["Ga", 0.8333, 0.1667, 0.3844], ["N", 0.1667, 0.6667, 0.3704], ["N", 0.3333, 1.0, 0.3704], ["N", 0.1667, 0.1667, 0.3704], ["N", 0.3333, 0.5, 0.3704], ["N", 0.5, 0.8333, 0.3704], ["N", 0.5, 0.3333, 0.3704], ["N", 0.6667, 0.6667, 0.3704], ["N", 0.8333, 1.0, 0.3704], ["N", 0.6667, 0.1667, 0.3704], ["N", 0.8333, 0.5, 0.3704], ["N", 0.0, 0.8333, 0.3704], ["N", 1.0, 0.3333, 0.3704], ["H", 0.3333, 1.0, 0.3482], ["H", 0.1667, 0.1667, 0.3482], ["H", 0.3333, 0.5, 0.3482], ["H", 0.5, 0.8333, 0.3482], ["H", 0.6667, 0.6667, 0.3482], ["H", 0.6667, 0.1667, 0.3482], ["H", 0.8333, 0.5, 0.3482], ["H", 0.0, 0.8333, 0.3482], ["H", 1.0, 0.3333, 0.3482], ["Ga", 0.9996, 0.4992, 0.0036], ["Ga", 0.1633, 0.8312, 0.0011], ["Ga", 0.0021, 0.9992, 0.9981], ["Ga", 0.1679, 0.3323, 0.0014], ["Ga", 0.3336, 0.6676, 0.9984], ["Ga", 0.3341, 0.1677, 0.0004], ["Ga", 0.5032, 0.4988, 0.9998], ["Ga", 0.6679, 0.8319, 0.0003], ["Ga", 0.5043, 0.9985, 0.9981], ["Ga", 0.6665, 0.33, 0.0007], ["Ga", 0.8341, 0.6648, 0.0024], ["Ga", 0.8333, 0.1681, 0.0008], ["N", 0.1685, 0.6669, 0.0144], ["N", 0.3352, 0.9991, 0.0122], ["N", 0.167, 0.1653, 0.0142], ["N", 0.3362, 0.5013, 0.0127], ["N", 0.5004, 0.8313, 0.0133], ["N", 0.5014, 0.3326, 0.0143], ["N", 0.6666, 0.6648, 0.0148], ["N", 0.8355, 0.0006, 0.0128], ["N", 0.6661, 0.1651, 0.0146], ["N", 0.8312, 0.497, 0.0155], ["N", 0.9982, 0.834, 0.0148], ["N", 0.0021, 0.3325, 0.0152], ["Ga", 0.1678, 0.6672, 0.0567], ["Ga", 0.3344, 0.0003, 0.0557], ["Ga", 0.1663, 0.166, 0.0564], ["Ga", 0.3342, 0.5008, 0.0559], ["Ga", 0.5, 0.8332, 0.0559], ["Ga", 0.5004, 0.3336, 0.0565], ["Ga", 0.6663, 0.6663, 0.0568], ["Ga", 0.8341, 0.0, 0.0558], ["Ga", 0.6663, 0.1663, 0.0565], ["Ga", 0.8323, 0.4993, 0.0573], ["Ga", 0.9996, 0.8341, 0.0567], ["Ga", 0.0001, 0.3326, 0.0571], ["N", 0.0, 0.5, 0.0704], ["N", 0.1667, 0.8333, 0.0704], ["N", 0.0, 0.0, 0.0704], ["N", 0.1667, 0.3333, 0.0704], ["N", 0.3333, 0.6667, 0.0704], ["N", 0.3333, 0.1667, 0.0704], ["N", 0.5, 0.5, 0.0704], ["N", 0.6667, 0.8333, 0.0704], ["N", 0.5, 0.0, 0.0704], ["N", 0.6667, 0.3333, 0.0704], ["N", 0.8333, 0.6667, 0.0704], ["N", 0.8333, 0.1667, 0.0704], ["Ga", 0.0, 0.5, 0.113], ["Ga", 0.1667, 0.8333, 0.113], ["Ga", 0.0, 0.0, 0.113], ["Ga", 0.1667, 0.3333, 0.113], ["Ga", 0.3333, 0.6667, 0.113], ["Ga", 0.3333, 0.1667, 0.113], ["Ga", 0.5, 0.5, 0.113], ["Ga", 0.6667, 0.8333, 0.113], ["Ga", 0.5, 0.0, 0.113], ["Ga", 0.6667, 0.3333, 0.113], ["Ga", 0.8333, 0.6667, 0.113], ["Ga", 0.8333, 0.1667, 0.113], ["N", 0.1667, 0.6667, 0.1269], ["N", 0.3333, 1.0, 0.1269], ["N", 0.1667, 0.1667, 0.1269], ["N", 0.3333, 0.5, 0.1269], ["N", 0.5, 0.8333, 0.1269], ["N", 0.5, 0.3333, 0.1269], ["N", 0.6667, 0.6667, 0.1269], ["N", 0.8333, 1.0, 0.1269], ["N", 0.6667, 0.1667, 0.1269], ["N", 0.8333, 0.5, 0.1269], ["N", 0.0, 0.8333, 0.1269], ["N", 1.0, 0.3333, 0.1269], ["Ga", 0.1667, 0.6667, 0.1695], ["Ga", 0.3333, 1.0, 0.1695], ["Ga", 0.1667, 0.1667, 0.1695], ["Ga", 0.3333, 0.5, 0.1695], ["Ga", 0.5, 0.8333, 0.1695], ["Ga", 0.5, 0.3333, 0.1695], ["Ga", 0.6667, 0.6667, 0.1695], ["Ga", 0.8333, 1.0, 0.1695], ["Ga", 0.6667, 0.1667, 0.1695], ["Ga", 0.8333, 0.5, 0.1695], ["Ga", 0.0, 0.8333, 0.1695], ["Ga", 1.0, 0.3333, 0.1695], ["N", 0.0, 0.5, 0.1834], ["N", 0.1667, 0.8333, 0.1834], ["N", 0.0, 0.0, 0.1834], ["N", 0.1667, 0.3333, 0.1834], ["N", 0.3333, 0.6667, 0.1834], ["N", 0.3333, 0.1667, 0.1834], ["N", 0.5, 0.5, 0.1834], ["N", 0.6667, 0.8333, 0.1834], ["N", 0.5, 0.0, 0.1834], ["N", 0.6667, 0.3333, 0.1834], ["N", 0.8333, 0.6667, 0.1834], ["N", 0.8333, 0.1667, 0.1834], ["Ga", 0.0, 0.5, 0.226], ["Ga", 0.1667, 0.8333, 0.226], ["Ga", 0.0, 0.0, 0.226], ["Ga", 0.1667, 0.3333, 0.226], ["Ga", 0.3333, 0.6667, 0.226], ["Ga", 0.3333, 0.1667, 0.226], ["Ga", 0.5, 0.5, 0.226], ["Ga", 0.6667, 0.8333, 0.226], ["Ga", 0.5, 0.0, 0.226], ["Ga", 0.6667, 0.3333, 0.226], ["Ga", 0.8333, 0.6667, 0.226], ["Ga", 0.8333, 0.1667, 0.226], ["N", 0.1667, 0.6667, 0.2399], ["N", 0.3333, 1.0, 0.2399], ["N", 0.1667, 0.1667, 0.2399], ["N", 0.3333, 0.5, 0.2399], ["N", 0.5, 0.8333, 0.2399], ["N", 0.5, 0.3333, 0.2399], ["N", 0.6667, 0.6667, 0.2399], ["N", 0.8333, 1.0, 0.2399], ["N", 0.6667, 0.1667, 0.2399], ["N", 0.8333, 0.5, 0.2399], ["N", 0.0, 0.8333, 0.2399], ["N", 1.0, 0.3333, 0.2399], ["H", 0.3333, 1.0, 0.2621], ["H", 0.1667, 0.1667, 0.2621], ["H", 0.3333, 0.5, 0.2621], ["H", 0.5, 0.8333, 0.2621], ["H", 0.6667, 0.6667, 0.2621], ["H", 0.6667, 0.1667, 0.2621], ["H", 0.8333, 0.5, 0.2621], ["H", 0.0, 0.8333, 0.2621], ["H", 1.0, 0.3333, 0.2621], ["O", 0.8793, 0.019, 0.8487], ["O", 0.9757, 0.622, 0.9163], ["O", 0.8085, 0.3856, 0.6982], ["Ti", 0.6939, 0.599, 0.7317], ["Ti", 0.8903, 0.5537, 0.7807], ["Ti", 0.0102, 0.3447, 0.9415], ["O", 0.0286, 0.5348, 0.7511], ["O", 0.347, 0.1441, 0.8671], ["Ti", 0.5767, 0.3057, 0.7672], ["O", 0.008, 0.5566, 0.65], ["O", 0.4782, 0.126, 0.7543], ["O", 0.6641, 0.3259, 0.9596], ["Ti", 0.8756, 0.0053, 0.8071], ["Ti", 0.9901, 0.3398, 0.8185], ["O", 0.8457, 0.3527, 0.916], ["O", 0.2997, 0.7619, 0.8132], ["O", 0.0281, 0.3333, 0.6944], ["Ti", 0.6546, 0.6302, 0.8128], ["O", 0.4051, 0.9442, 0.8676], ["O", 0.9719, 0.4781, 0.964], ["O", 0.1049, 0.1588, 0.8834], ["O", 0.5032, 0.1651, 0.9158], ["O", 0.1777, 0.0032, 0.9131], ["O", 0.9276, 0.4516, 0.8111], ["Ti", 0.907, 0.134, 0.8786], ["O", 0.2214, 0.6178, 0.7033], ["O", 0.5447, 0.0076, 0.9595], ["Ti", 0.3325, 0.769, 0.8554], ["Ti", 0.1731, 0.7147, 0.6726], ["Ti", 0.7985, 0.8031, 0.6678], ["O", 0.7522, 0.8117, 0.8051], ["O", 0.8161, 0.1611, 0.6532], ["O", 0.3053, 0.8967, 0.6971], ["Zr", 0.6744, 0.1426, 0.9317], ["O", 0.5308, 0.4977, 0.9594], ["O", 0.8381, 0.1972, 0.9613], ["Ti", 0.0635, 0.8203, 0.9281], ["Ti", 0.9299, 0.1202, 0.687], ["Ti", 0.3723, 0.0525, 0.6714], ["O", 0.6485, 0.7297, 0.7426], ["O", 0.3419, 0.2055, 0.9609], ["O", 0.148, 0.3245, 0.9609], ["Ti", 0.2721, 0.2584, 0.8662], ["O", 0.2926, 0.1383, 0.6461], ["Ti", 0.6822, 0.6687, 0.9415], ["O", 0.242, 0.2106, 0.7607], ["O", 0.3896, 0.1994, 0.6936], ["O", 0.2651, 0.8381, 0.7534], ["O", 0.8203, 0.635, 0.9623], ["O", 0.795, 0.9158, 0.6986], ["O", 0.4861, 0.4401, 0.6491], ["O", 0.0313, 0.0097, 0.9586], ["O", 0.1868, 0.3234, 0.6506], ["Zr", 0.8987, 0.3308, 0.7333], ["O", 0.6485, 0.6271, 0.8543], ["O", 0.0477, 0.1144, 0.7125], ["O", 0.7405, 0.0743, 0.8974], ["Ti", 0.349, 0.3096, 0.6704], ["O", 0.1162, 0.8064, 0.9628], ["O", 0.7246, 0.5251, 0.7975], ["O", 0.3203, 0.4227, 0.6973], ["O", 0.8521, 0.685, 0.6465], ["O", 0.6799, 0.482, 0.9159], ["Zr", 0.9778, 0.4954, 0.8806], ["O", 0.7661, 0.3458, 0.7623], ["Ti", 0.8347, 0.4887, 0.941], ["Zr", 0.1508, 0.163, 0.9313], ["Ti", 0.4853, 0.6252, 0.8736], ["Ti", 0.7027, 0.2155, 0.6744], ["O", 0.0161, 0.6791, 0.6938], ["O", 0.4678, 0.2801, 0.7986], ["O", 0.7456, 0.6295, 0.693], ["O", 0.2306, 0.25, 0.8286], ["O", 0.2209, 0.8621, 0.6473], ["Ti", 0.2077, 0.6539, 0.7415], ["Ti", 0.0575, 0.1443, 0.7534], ["O", 0.1514, 0.6455, 0.8636], ["O", 0.2694, 0.6232, 0.6512], ["O", 0.7978, 0.1387, 0.7108], ["O", 0.5981, 0.6542, 0.9062], ["O", 0.9577, 0.3112, 0.8605], ["Ti", 0.2012, 0.4574, 0.6797], ["O", 0.5649, 0.4198, 0.7409], ["O", 0.1239, 0.4953, 0.9146], ["O", 0.5523, 0.1072, 0.6984], ["O", 0.8663, 0.1686, 0.8053], ["O", 0.8456, 0.5528, 0.8655], ["O", 0.6557, 0.7855, 0.6483], ["O", 0.8464, 0.0048, 0.7604], ["O", 0.5203, 0.0799, 0.6468], ["Ti", 0.2119, 0.8391, 0.7924], ["O", 0.8643, 0.7707, 0.9116], ["O", 0.3154, 0.6189, 0.7641], ["O", 0.238, 0.8245, 0.9132], ["O", 0.8515, 0.6335, 0.7482], ["O", 0.0282, 0.722, 0.7949], ["Ti", 0.3498, 0.0314, 0.8943], ["O", 0.4521, 0.7065, 0.8403], ["Ti", 0.3423, 0.603, 0.8031], ["Ti", 0.4413, 0.9881, 0.7291], ["Ti", 0.4882, 0.3242, 0.936], ["O", 0.7145, 0.359, 0.6497], ["O", 0.5456, 0.9136, 0.7382], ["Ti", 0.8606, 0.5516, 0.6747], ["O", 0.9888, 0.2025, 0.9188], ["O", 0.355, 0.4546, 0.8694], ["O", 0.3547, 0.3051, 0.9118], ["O", 0.6792, 0.8014, 0.9613], ["O", 0.9463, 0.9831, 0.6532], ["O", 0.3925, 0.7112, 0.8931], ["O", 0.0313, 0.2895, 0.756], ["Ti", 0.266, 0.6779, 0.9226], ["Ti", 0.7582, 0.6228, 0.8865], ["O", 0.0459, 0.0591, 0.7934], ["Ti", 0.7107, 0.9105, 0.7344], ["Ti", 0.2763, 0.1764, 0.7979], ["O", 0.1836, 0.4554, 0.8132], ["O", 0.4793, 0.5563, 0.7998], ["O", 0.321, 0.6737, 0.9585], ["O", 0.2573, 0.0035, 0.806]]}, "definitions": "The barrier for holes is the channel's valence edge less the insulator's, and that for electrons is the insulator's conduction edge less the channel's. By our own rule, the glass's valence edge passes over one filled level for every 20 anions, which in oxides usually puts it 0.2 to 0.7 eV under the highest, and with nitrogen can put it further. Its conduction edge passes over up to as many empty levels that are spread over fewer than ten atoms.", "run_times": ["r²SCAN and HSE06 on the channel's crystal (4 atoms): 11 s on 16 vCPUs (Intel Xeon).", "melt, quench and vibrations of the glass with PET-MAD, 6 runs (102 atoms): 1,871 to 3,181 s each on 4 vCPUs (AMD EPYC).", "r²SCAN relaxation of the glass in the DFT code, 6 runs (102 atoms): 281 to 571 s each on 16 vCPUs (AMD EPYC, Intel Xeon).", "levels of the glass in the DFT code, once with HSE06 and twice with dielectric-dependent PBE0, 6 runs (102 atoms): 290 to 470 s each on 16 vCPUs (AMD EPYC, Intel Xeon).", "melt and quench of the insulator on the channel with PET-MAD, 10 runs (288 atoms): 805 to 1,889 s each on 16 vCPUs (AMD EPYC, Intel Xeon).", "r²SCAN relaxation of the stack in the DFT code, 10 runs (378 atoms): 375 to 656 s each on 16 vCPUs (AMD EPYC, Intel Xeon)."]}